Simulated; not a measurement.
{"formula": "Mn2AsP", "space_group": "Pmmn", "property": "orbital make-up of the electronic states", "method": {"name": "r²SCAN, with Löwdin's projections of the states", "program": "our DFT code", "known_error": "In our tests on 61 crystals, our DFT code and VASP agreed within 0.05 eV on a centre and 1 point on a share nine times in ten, but another choice of orbitals often changes a share by 10 to 60% of itself, and typically moves a centre by 0.1 eV, or by 0.3 for an early metal's d and 0.7 for a metal's p."}, "notes": ["Our DFT code projects the states on free atoms' orbitals, made orthogonal by Löwdin's method, and our own script averages over energy, so counts and shares are approximate.", "A shell's centre is the mean energy of the middle 80% of its filled states, over all its element's atoms, and its marks are the means around their 10% and 90% points. Its count includes its share of the bonds, so a formally empty shell has one too.", "Energies are from the Fermi level, and states are counted down to −12 eV, or −17 for As 4s, As 4p and P 3p. A shell may have gaps between its marks, so its centre is a mean and needn't be a level. Weight in a distant band can pull a mark far out, and the centre too.", "Densities of states are of both spins, and are converged to about 5%, except beside narrow peaks and in dips. Those at the Fermi level are averaged over about 0.1 eV, so beside a steep edge they take in its tail.", "The rest of the states lies in shells that aren't named, such as most elements' outer s, or in no orbital, as between the atoms. Most metals' empty p shells aren't projected on, so their neighbours' counts and shares take in part of that weight.", "The remaining notes are on the crystal's structure and ground state.", "r²SCAN can give a metal moments that are too large, or that the real one lacks, and can choose the wrong order.", "r²SCAN's large moments on Mn made several metals' volumes over 5% too large in our tests."], "caution": "The crystal's structure or ground state is in some doubt; see the notes after the results.", "values": {"filled_shells": {"Mn 3d": {"electrons_per_atom": 5.6, "centre_eV": -3.33, "lower_mark_eV": -5.2, "upper_mark_eV": -1.3}, "As 4s": {"electrons_per_atom": 1.8, "centre_eV": -11.42, "lower_mark_eV": -12.7, "upper_mark_eV": -6.8}, "As 4p": {"electrons_per_atom": 3.8, "centre_eV": -3.67, "lower_mark_eV": -6.0, "upper_mark_eV": -1.4}, "P 3p": {"electrons_per_atom": 4.1, "centre_eV": -4.11, "lower_mark_eV": -6.2, "upper_mark_eV": -1.2}}, "states_at_the_fermi_level_per_eV_per_atom": 0.45, "mean_states_per_eV_per_atom_in_ranges_from_the_fermi_level": {"−1.5 to 0 eV": 0.37, "−0.3 to 0 eV": 0.45, "0 to 0.3 eV": 0.41, "0 to 1.5 eV": 0.72}, "shares_at_the_fermi_level_percent": {"Mn 3d": 51, "As 4p": 19, "P 3p": 18, "As 4s": 3, "the rest": 10}, "states_at_the_fermi_level_per_eV_per_atom_of_its_element": {"Mn 3d": 0.46, "As 4s": 0.046, "As 4p": 0.34, "P 3p": 0.32}}, "structure": {"origin_choice": 2, "cell": {"a": 3.604, "b": 5.744, "c": 6.132}, "sites": [["Mn", "4e", 0.25, 0.0005, 0.2217], ["As", "2a", 0.25, 0.25, 0.5826], ["P", "2b", 0.25, 0.75, 0.9082]], "relaxed_in": "r²SCAN", "starting_structure": "a calculated one from the Open Quantum Materials Database"}, "ground_state": {"method": "r²SCAN", "program": "our DFT code", "energy_above_hull_meV_per_atom": 11, "magnetic_order": "antiferromagnetic"}, "notes_on_the_results": {"notes": ["Within 1.5 eV of the Fermi level the density of states, per eV and atom and averaged over about 0.1 eV, is highest (1.24) at +1.35 eV. Within 1.5 eV of the Fermi level it is lowest (0.21) at −0.80 eV.", "The remaining notes are on the crystal's structure and ground state.", "The crystal's relaxation moved far from the starting structure.", "The crystal's relaxation began in space group P2_1/m with 8 atoms in the primitive cell, and ended within 0.03 Å of the higher symmetry of space group Pmmn.", "Against the structure on which the magnetic orders were first compared, the lowest one's relaxation strains the crystal by up to 3.3% and shifts atoms by up to 0.07 Å."]}, "run_times": {"this_property": ["Our DFT code, r²SCAN single point with density of states (16 atoms, 180 k-points, 1,296-point k-mesh for the density of states, spin-polarised): 91 s on 16 vCPUs (AMD EPYC)."]}}